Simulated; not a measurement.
{"subject": "Diffusion of Ta along the coincidence interface of Cu(001) with TiN(001)", "series": ["Solutes and the host's own atoms diffusing along the coincidence interface of Cu(001) with TiN(001), in which the moving element changes", "Diffusion of Ta along interfaces of Cu (fcc), in which the liner or cap changes"], "method": "Plane-wave PAW r²SCAN, at a cutoff of 510 eV, with no spin–orbit coupling, zero-point energy, tunnelling or entropy. The periodic cell has 177 sites and one defect, 9.1 Å from its images. Its size is fixed, as are the atoms at its second interface, 15.0 Å away through the Cu and 8.7 Å on the other side. The perfect crystal's cell has 108 sites, and meshes that are about as dense. A learned potential proposed the defect's forms and the hops between them, some of several atoms at once, from 4.5 Å into the Cu, where heights are negative, to 1.0 Å beyond the interface. The guest wasn't tried on the sites of the TiN or inside that, where it may lie lower. An optimiser of ours then relaxed on r²SCAN's forces the forms that might be lowest, and the forms and saddles of the lowest routes, aiming at 0.03 eV/Å, on 5 k-points and with a Gaussian smearing of 0.25 eV. It passed by those of the host's hops that the potential, corrected by the case's DFT results, put about 0.3 eV or more under their route's top. Hops in which atoms pass from site to site in a ring round the cell were left out. Each relaxed hop was traced from end to end, in steps that move no atom by more than about 1 Å, so a short one may have no points but its ends and its top. No frequencies were calculated. Each energy is a single point on 30 k-points, with a search for lower electronic states, extrapolated from a smearing of 0.15 eV. There the program solves a few k-points and interpolates to the rest, and the search's trials take a coarser mesh. The other methods are such single points on r²SCAN's deciding structures, on 30 k-points, scaled to their own volume of Cu: PBEsol (480 eV, lengths × 0.9964) and RPBE (480 eV, lengths × 1.0269). Lengths, charges and moments are r²SCAN's. A route is a chain of hops that carries Ta on without end, at least partly along the named direction, and its migration barrier is its highest point over that defect's lowest form. A guest and its vacancy or extra atom travel together, within about half the cell's width, so routes on which they part are left out. Each activation energy counts from the lowest state in its own cell, so where the interface binds the mover it can have a higher one than the crystal and still carry more. An activation energy adds the cost of forming that defect from the lowest state of Ta in the same cell, with the host's atoms taken from or given to the perfect crystal.", "known_errors": "In random cases without a gap, a second search, twice as hard and on another potential, changed the easiest direction's value by 0.03 eV on average (2% of the mean value), and by over 0.1 eV in 4 of 32, and the other direction's by 0.02 eV on average (1% of the mean value), and by over 0.1 eV in 3 of 32. In tests, mostly of metals' grain boundaries, a new search in a cell of about twice the area changed the easiest direction's value by 0.15 eV on average (8% of the mean value), and by over 0.1 eV in 7 of 12, and the other direction's by 0.13 eV on average (6% of the mean value), and by over 0.1 eV in 3 of 11. One ordered boundary or interface at 0 K isn't a real one, which is more disordered and has many routes.", "lab_check": "This sort missed its lab check, of activation energies along wires' interfaces. Differences between liners or caps were off by 0.39 eV, or 128% of their measured size. Real liners and caps are often amorphous, and ours are crystals.", "clean_interface": {"method": "r²SCAN", "surface_cells_of_wire_and_partner": [13, 9], "angle_between_their_shortest_lattice_vectors_deg": 33.7, "wire_strain_percent": 0, "partner_principal_strains_percent": [1.5, 1.5], "wire_thickness_A": 15.0, "partner_thickness_A": 8.6, "wire_atoms_in_a_full_layer": 13, "wire_atoms_added_at_the_interface": 1, "wires_outer_layers": [{"atoms": 14, "spacing_from_the_partners_first_layer_A": 2.32}], "pairs_across_the_interface": {"Cu-N": {"shortest_A": 1.99, "within_2.44_A": {"pairs_per_nm2": 7.2, "mean_A": 2.01}}, "Cu-Ti": {"shortest_A": 2.67, "within_3.5_A": {"pairs_per_nm2": 45.7, "mean_A": 2.96}}}, "work_of_separation_J_m2": 1.44, "parted_face": "The faces keep the interface's own arrangement or number of atoms, so they aren't both perfect.", "work_of_adhesion_against_a_perfect_face_J_m2": 1.32, "work_of_parting_one_layer_within_the_wire_J_m2": 2.85, "found_by": "learned potentials' searches over translations and the number of the wire's atoms, with the lowest forms relaxed in r²SCAN. The orientation and termination were chosen, and the interface was kept sharp."}, "doubts": ["Some of these results are doubtful; see the notes after them."], "in_the_perfect_crystal": [{"defect": "Ta on a site", "searched": {"PET-MAD": {"starts": 5, "forms": 1}, "r²SCAN": {"forms": 1}}, "forms": [{"form": "A", "Ta": {"neighbours_A": {"Cu": [2.59, 2.59, 2.59, 2.59, 2.59, 2.59, 2.59, 2.59, 2.59, 2.59, 2.59, 2.59]}, "next_atom_beyond_those_A": 3.57, "Voronoi_volume_A3": 12.3, "from_the_nearest_Cu_site_A": 0.0, "Bader_charge_e": 1.17, "moment_muB": 0.0}, "over_the_lowest_form_eV": {"r²SCAN": 0.0}}], "lowest_form_over_the_lowest_state_of_Ta_here_eV": {"r²SCAN": 0.0, "PBEsol": 0.0, "RPBE": 0.0}}, {"defect": "Ta in place of Cu, with one Cu vacancy", "searched": {"PET-MAD": {"starts": 20, "forms": 6, "paths": 8}, "r²SCAN": {"forms": 6, "paths": 2}}, "forms": [{"form": "A", "Ta": {"neighbours_A": {"Cu": [2.59, 2.59, 2.59, 2.59, 2.59, 2.59, 2.59, 2.59, 2.6, 2.6, 2.6, 2.6]}, "next_atom_beyond_those_A": 3.57, "Voronoi_volume_A3": 12.3, "from_the_nearest_Cu_site_A": 0.01, "Bader_charge_e": 1.17, "moment_muB": 0.0}, "emptiest_Cu_site_before_it_was_emptied": {"neighbours_A": {"Cu": [2.53, 2.53, 2.53, 2.53, 2.53, 2.53, 2.53, 2.53, 2.53, 2.53, 2.53, 2.53]}, "next_atom_beyond_those_A": 3.58, "Voronoi_volume_A3": 11.4}, "nearest_atom_to_that_site_now_A": 2.48, "Ta_to_that_A": 6.68, "over_the_lowest_form_eV": {"r²SCAN": 0.0}}, {"form": "B", "Ta": {"neighbours_A": {"Cu": [2.55, 2.55, 2.55, 2.55, 2.58, 2.58, 2.64, 2.64, 2.64, 2.64, 2.67]}, "next_atom_beyond_those_A": 3.39, "Voronoi_volume_A3": 13.5, "from_the_nearest_Cu_site_A": 0.16, "Bader_charge_e": 1.19, "moment_muB": 0.0}, "emptiest_Cu_site_before_it_was_emptied": {"neighbours_A": {"Cu": [2.53, 2.53, 2.53, 2.53, 2.53, 2.53, 2.53, 2.53, 2.53, 2.53, 2.53, 2.53]}, "next_atom_beyond_those_A": 3.58, "Voronoi_volume_A3": 11.4}, "nearest_atom_to_that_site_now_A": 2.36, "Ta_to_that_A": 2.36, "over_the_lowest_form_eV": {"r²SCAN": 0.01}}, {"form": "C", "Ta": {"neighbours_A": {"Cu": [2.58, 2.58, 2.58, 2.58, 2.59, 2.59, 2.6, 2.6, 2.6, 2.6, 2.61, 2.62]}, "next_atom_beyond_those_A": 3.55, "Voronoi_volume_A3": 12.3, "from_the_nearest_Cu_site_A": 0.03, "Bader_charge_e": 1.18, "moment_muB": 0.0}, "emptiest_Cu_site_before_it_was_emptied": {"neighbours_A": {"Cu": [2.53, 2.53, 2.53, 2.53, 2.53, 2.53, 2.53, 2.53, 2.53, 2.53, 2.53, 2.53]}, "next_atom_beyond_those_A": 3.58, "Voronoi_volume_A3": 11.4}, "nearest_atom_to_that_site_now_A": 2.41, "Ta_to_that_A": 5.03, "over_the_lowest_form_eV": {"r²SCAN": 0.02}}, {"form": "D", "Ta": {"neighbours_A": {"Cu": [2.58, 2.58, 2.58, 2.59, 2.59, 2.59, 2.59, 2.59, 2.59, 2.59, 2.59, 2.59]}, "next_atom_beyond_those_A": 3.57, "Voronoi_volume_A3": 12.2, "from_the_nearest_Cu_site_A": 0.0, "Bader_charge_e": 1.17, "moment_muB": 0.0}, "emptiest_Cu_site_before_it_was_emptied": {"neighbours_A": {"Cu": [2.53, 2.53, 2.53, 2.53, 2.53, 2.53, 2.53, 2.53, 2.53, 2.53, 2.53, 2.53]}, "next_atom_beyond_those_A": 3.58, "Voronoi_volume_A3": 11.4}, "nearest_atom_to_that_site_now_A": 2.48, "Ta_to_that_A": 3.58, "over_the_lowest_form_eV": {"r²SCAN": 0.06}}], "lowest_form_over_the_lowest_state_of_Ta_here_eV": {"r²SCAN": 1.12, "PBEsol": 1.22, "RPBE": 0.97}, "main_hops": [{"hop": 1, "between_forms": ["B", "B"], "atoms_that_move_A": [["Ta", 2.2]], "Ta_at_the_top": {"neighbours_A": {"Cu": [2.45, 2.45, 2.45, 2.45, 2.75, 2.75, 2.75, 2.75]}, "next_atom_beyond_those_A": 3.27, "Voronoi_volume_A3": 15.1, "Bader_charge_e": 1.21, "moment_muB": 0.0}, "top_over_its_two_ends_eV": {"r²SCAN": [0.76, 0.76]}, "top_over_the_lowest_form_eV": {"r²SCAN": 0.77}}], "lowest_route_in_any_direction": {"hops_in_a_repeat": 5, "repeat_A": 2.53, "highest_hop": 1, "migration_barrier_eV": {"r²SCAN": 0.77, "PBEsol": 0.75, "RPBE": 0.79}}}, {"defect": "Ta as an interstitial, or on a site beside an interstitial Cu atom", "not_calculated": "The learned potential put this defect's forms, and any routes that it found, over 1 eV above another's."}], "at_the_interface": [{"defect": "Ta on a site", "searched": {"PET-MAD": {"starts": 30, "forms": 14}, "r²SCAN": {"forms": 3}}, "forms": [{"form": "A", "Ta": {"height_A": -0.95, "neighbours_A": {"N": [2.04]}, "next_atom_beyond_those_A": 2.54, "Voronoi_volume_A3": 13.5, "from_the_nearest_Cu_site_A": 0.08, "Bader_charge_e": 1.21, "moment_muB": 0.0}, "over_the_lowest_form_eV": {"r²SCAN": 0.0}}, {"form": "B", "Ta": {"height_A": -0.97, "neighbours_A": {"N": [2.02]}, "next_atom_beyond_those_A": 2.5, "Voronoi_volume_A3": 13.5, "from_the_nearest_Cu_site_A": 0.17, "Bader_charge_e": 1.25, "moment_muB": 0.0}, "over_the_lowest_form_eV": {"r²SCAN": 0.06}}], "lowest_form_over_the_lowest_state_of_Ta_here_eV": {"r²SCAN": 0.0, "PBEsol": 0.0, "RPBE": 0.0}}, {"defect": "Ta in place of Cu, with one Cu vacancy", "searched": {"PET-MAD": {"starts": 292, "forms": 204, "paths": 226}, "r²SCAN": {"forms": 14, "paths": 5}}, "forms": [{"form": "A", "Ta": {"height_A": -1.0, "neighbours_A": {"N": [2.04]}, "next_atom_beyond_those_A": 2.56, "Voronoi_volume_A3": 14.4, "from_the_nearest_Cu_site_A": 0.34, "Bader_charge_e": 1.22, "moment_muB": 0.0}, "emptiest_Cu_site_before_it_was_emptied": {"height_A": -1.44, "neighbours_A": {"Cu": [2.35, 2.36, 2.41, 2.51, 2.51, 2.59, 2.61, 2.69, 2.81], "Ti": [2.67]}, "next_atom_beyond_those_A": 3.06, "Voronoi_volume_A3": 12.7}, "nearest_atom_to_that_site_now_A": 1.61, "Ta_to_that_A": 2.26, "host_atoms_well_off_their_sites": 1, "over_the_lowest_form_eV": {"r²SCAN": 0.0}}, {"form": "B", "Ta": {"height_A": -1.0, "neighbours_A": {"N": [2.03]}, "next_atom_beyond_those_A": 2.56, "Voronoi_volume_A3": 14.2, "from_the_nearest_Cu_site_A": 0.32, "Bader_charge_e": 1.28, "moment_muB": 0.0}, "emptiest_Cu_site_before_it_was_emptied": {"height_A": -0.77, "neighbours_A": {"N": [1.99]}, "next_atom_beyond_those_A": 2.41, "Voronoi_volume_A3": 12.0}, "nearest_atom_to_that_site_now_A": 1.36, "Ta_to_that_A": 4.43, "host_atoms_well_off_their_sites": 2, "over_the_lowest_form_eV": {"r²SCAN": 0.04}}, {"form": "C", "Ta": {"height_A": -1.01, "neighbours_A": {"N": [2.04]}, "next_atom_beyond_those_A": 2.55, "Voronoi_volume_A3": 14.4, "from_the_nearest_Cu_site_A": 0.35, "Bader_charge_e": 1.21, "moment_muB": -0.0}, "emptiest_Cu_site_before_it_was_emptied": {"height_A": -1.56, "neighbours_A": {"Cu": [2.34, 2.36, 2.4, 2.42, 2.43, 2.45, 2.57, 2.57, 2.81], "Ti": [2.69]}, "next_atom_beyond_those_A": 3.22, "Voronoi_volume_A3": 11.8}, "nearest_atom_to_that_site_now_A": 2.0, "Ta_to_that_A": 2.11, "over_the_lowest_form_eV": {"r²SCAN": 0.07}}, {"form": "D", "Ta": {"height_A": -0.93, "neighbours_A": {"N": [2.04]}, "next_atom_beyond_those_A": 2.52, "Voronoi_volume_A3": 13.9, "from_the_nearest_Cu_site_A": 0.42, "Bader_charge_e": 1.14, "moment_muB": 0.0}, "emptiest_Cu_site_before_it_was_emptied": {"height_A": -1.44, "neighbours_A": {"Cu": [2.35, 2.36, 2.41, 2.51, 2.51, 2.59, 2.61, 2.69, 2.81], "Ti": [2.67]}, "next_atom_beyond_those_A": 3.06, "Voronoi_volume_A3": 12.7}, "nearest_atom_to_that_site_now_A": 1.58, "Ta_to_that_A": 2.06, "host_atoms_well_off_their_sites": 4, "over_the_lowest_form_eV": {"r²SCAN": 0.44}}, {"form": "E", "Ta": {"height_A": -0.92, "neighbours_A": {"N": [2.06]}, "next_atom_beyond_those_A": 2.5, "Voronoi_volume_A3": 14.0, "from_the_nearest_Cu_site_A": 0.76, "Bader_charge_e": 1.14, "moment_muB": 0.0}, "emptiest_Cu_site_before_it_was_emptied": {"height_A": -0.77, "neighbours_A": {"N": [1.99]}, "next_atom_beyond_those_A": 2.41, "Voronoi_volume_A3": 12.0}, "nearest_atom_to_that_site_now_A": 1.4, "Ta_to_that_A": 2.72, "host_atoms_well_off_their_sites": 2, "over_the_lowest_form_eV": {"r²SCAN": 0.61}}, {"form": "F", "Ta": {"height_A": -0.91, "neighbours_A": {"N": [2.03]}, "next_atom_beyond_those_A": 2.51, "Voronoi_volume_A3": 13.7, "from_the_nearest_Cu_site_A": 0.44, "Bader_charge_e": 1.14, "moment_muB": 0.0}, "emptiest_Cu_site_before_it_was_emptied": {"height_A": -1.44, "neighbours_A": {"Cu": [2.35, 2.36, 2.41, 2.51, 2.51, 2.59, 2.61, 2.69, 2.81], "Ti": [2.67]}, "next_atom_beyond_those_A": 3.06, "Voronoi_volume_A3": 12.7}, "nearest_atom_to_that_site_now_A": 1.66, "Ta_to_that_A": 1.98, "host_atoms_well_off_their_sites": 1, "over_the_lowest_form_eV": {"r²SCAN": 0.64}}, {"form": "G", "Ta": {"height_A": -0.94, "neighbours_A": {"N": [2.04]}, "next_atom_beyond_those_A": 2.48, "Voronoi_volume_A3": 13.9, "from_the_nearest_Cu_site_A": 0.5, "Bader_charge_e": 1.15, "moment_muB": 0.0}, "emptiest_Cu_site_before_it_was_emptied": {"height_A": -1.39, "neighbours_A": {"Cu": [2.44, 2.44, 2.45, 2.47, 2.48, 2.48, 2.56, 2.61, 2.87], "Ti": [2.76], "N": [2.86]}, "next_atom_beyond_those_A": 3.27, "Voronoi_volume_A3": 12.6}, "nearest_atom_to_that_site_now_A": 1.46, "Ta_to_that_A": 4.02, "host_atoms_well_off_their_sites": 2, "over_the_lowest_form_eV": {"r²SCAN": 0.81}}], "lowest_form_over_the_lowest_state_of_Ta_here_eV": {"r²SCAN": 0.18, "PBEsol": 0.16, "RPBE": 0.27}, "main_hops": [{"hop": 1, "between_forms": ["one that isn't listed", "one that isn't listed"], "atoms_that_move_A": [["Cu", 2.08], ["Cu", 1.75], ["Cu", 1.32]], "Cu_at_the_top": {"height_A": -1.3, "neighbours_A": {"Cu": [2.3, 2.39, 2.52, 2.54, 2.54, 2.58, 2.81], "Ti": [2.62], "N": [2.88]}, "next_atom_beyond_those_A": 3.09, "Voronoi_volume_A3": 13.7, "Bader_charge_e": -0.12, "moment_muB": 0.0}, "top_over_the_lowest_form_eV": {"r²SCAN": 1.32}}, {"hop": 2, "between_forms": ["E", "G"], "atoms_that_move_A": [["Ta", 2.25], ["Cu", 2.03], ["Cu", 1.14], ["Cu", 0.97], ["Cu", 0.87]], "Ta_at_the_top": {"height_A": -0.82, "neighbours_A": {"N": [2.06]}, "next_atom_beyond_those_A": 2.55, "Voronoi_volume_A3": 14.3, "Bader_charge_e": 1.06, "moment_muB": 0.0}, "top_over_its_two_ends_eV": {"r²SCAN": [0.72, 0.52]}, "top_over_the_lowest_form_eV": {"r²SCAN": 1.33}}, {"hop": 3, "between_forms": ["D", "F"], "atoms_that_move_A": [["Cu", 2.25], ["Cu", 2.09], ["Cu", 1.97], ["Cu", 1.28]], "Cu_at_the_top": {"height_A": -1.12, "neighbours_A": {"Cu": [2.32, 2.36, 2.4, 2.45, 2.5, 2.63, 2.72], "N": [2.54], "Ti": [2.64]}, "next_atom_beyond_those_A": 2.97, "Voronoi_volume_A3": 12.5, "Bader_charge_e": -0.1, "moment_muB": 0.0}, "top_over_its_two_ends_eV": {"r²SCAN": [0.93, 0.73]}, "top_over_the_lowest_form_eV": {"r²SCAN": 1.37}}], "lowest_route_along_[110]": {"highest_hop": 3, "migration_barrier_eV": {"r²SCAN": 1.37, "PBEsol": 1.33, "RPBE": 1.22}}, "lowest_route_along_[-110]": {"highest_hop": 3, "migration_barrier_eV": {"r²SCAN": 1.37, "PBEsol": 1.33, "RPBE": 1.22}}}, {"defect": "Ta as an interstitial, or on a site beside an interstitial Cu atom", "searched": {"PET-MAD": {"starts": 255, "forms": 164, "paths": 643}, "r²SCAN": {"forms": 36, "paths": 13, "further_tops_looked_at": 3}}, "forms": [{"form": "A", "Ta": {"height_A": -0.96, "neighbours_A": {"N": [2.03]}, "next_atom_beyond_those_A": 2.51, "Voronoi_volume_A3": 13.4, "from_the_nearest_Cu_site_A": 0.31, "Bader_charge_e": 1.28, "moment_muB": 0.0}, "Cu_atom_farthest_off_a_site": {"height_A": -0.69, "neighbours_A": {"N": [1.94], "Cu": [2.3, 2.33, 2.45, 2.58]}, "next_atom_beyond_those_A": 2.67, "Voronoi_volume_A3": 12.2, "from_the_nearest_Cu_site_A": 1.19}, "Ta_to_that_A": 3.02, "host_atoms_well_off_their_sites": 3, "over_the_lowest_form_eV": {"r²SCAN": 0.0}}, {"form": "B", "Ta": {"height_A": -0.96, "neighbours_A": {"N": [2.06]}, "next_atom_beyond_those_A": 2.5, "Voronoi_volume_A3": 13.5, "from_the_nearest_Cu_site_A": 0.15, "Bader_charge_e": 1.23, "moment_muB": 0.0}, "Cu_atom_farthest_off_a_site": {"height_A": -1.49, "neighbours_A": {"Cu": [2.29, 2.32, 2.32, 2.34, 2.55, 2.57, 2.78], "Ti": [2.62], "Ta": [2.62]}, "next_atom_beyond_those_A": 3.2, "Voronoi_volume_A3": 12.3, "from_the_nearest_Cu_site_A": 1.28}, "Ta_to_that_A": 2.62, "host_atoms_well_off_their_sites": 3, "over_the_lowest_form_eV": {"r²SCAN": 0.01}}, {"form": "C", "Ta": {"height_A": -2.99, "neighbours_A": {"Cu": [2.48, 2.49, 2.54, 2.6, 2.63, 2.64, 2.65, 2.7, 2.73, 2.73, 2.77, 2.81, 3.15]}, "next_atom_beyond_those_A": 3.68, "Voronoi_volume_A3": 13.0, "from_the_nearest_Cu_site_A": 0.35, "Bader_charge_e": 1.18, "moment_muB": 0.0}, "Cu_atom_farthest_off_a_site": {"height_A": -0.78, "neighbours_A": {"N": [2.01]}, "next_atom_beyond_those_A": 2.44, "Voronoi_volume_A3": 12.6, "from_the_nearest_Cu_site_A": 1.33}, "Ta_to_that_A": 3.83, "host_atoms_well_off_their_sites": 6, "over_the_lowest_form_eV": {"r²SCAN": 1.84}}, {"form": "D", "Ta": {"height_A": -3.39, "neighbours_A": {"Cu": [2.36, 2.49, 2.5, 2.54, 2.57, 2.58, 2.59, 2.61, 2.62, 2.64, 2.75]}, "next_atom_beyond_those_A": 3.26, "Voronoi_volume_A3": 12.4, "from_the_nearest_Cu_site_A": 0.19, "Bader_charge_e": 1.16, "moment_muB": 0.0}, "Cu_atom_farthest_off_a_site": {"height_A": -0.69, "neighbours_A": {"N": [1.95], "Cu": [2.29, 2.29, 2.48, 2.48], "Ti": [2.64]}, "next_atom_beyond_those_A": 2.67, "Voronoi_volume_A3": 11.7, "from_the_nearest_Cu_site_A": 1.19}, "Ta_to_that_A": 6.02, "host_atoms_well_off_their_sites": 3, "over_the_lowest_form_eV": {"r²SCAN": 1.94}}], "lowest_form_over_the_lowest_state_of_Ta_here_eV": {"r²SCAN": 0.39, "PBEsol": 0.37, "RPBE": 0.24}, "main_hops": [{"hop": 1, "between_forms": ["one that isn't listed", "one that isn't listed"], "atoms_that_move_A": [["Ta", 1.41], ["Cu", 1.2], ["Cu", 0.93]], "Ta_at_the_top": {"height_A": -3.05, "neighbours_A": {"Cu": [2.41, 2.45, 2.51, 2.51, 2.55, 2.6, 2.67, 2.72, 2.74, 2.79]}, "next_atom_beyond_those_A": 3.23, "Voronoi_volume_A3": 13.4, "Bader_charge_e": 1.17, "moment_muB": 0.0}, "top_over_the_lowest_form_eV": {"r²SCAN": 2.64}}, {"hop": 2, "between_forms": ["C", "D"], "atoms_that_move_A": [["Ta", 2.48], ["Cu", 2.37], ["Cu", 1.88], ["Cu", 1.44], ["Cu", 1.18], ["Cu", 0.8]], "Ta_at_the_top": {"height_A": -3.21, "neighbours_A": {"Cu": [2.38, 2.45, 2.46, 2.48, 2.56, 2.62, 2.7, 2.77, 2.79, 2.98]}, "next_atom_beyond_those_A": 3.06, "Voronoi_volume_A3": 13.5, "Bader_charge_e": 1.22, "moment_muB": 0.0}, "top_over_its_two_ends_eV": {"r²SCAN": [0.85, 0.74]}, "top_over_the_lowest_form_eV": {"r²SCAN": 2.69}}], "lowest_route_along_[110]": {"hops_in_a_repeat": 19, "repeat_A": {"[110]": 5.06, "[-110]": 7.59}, "highest_hop": 2, "migration_barrier_eV": {"r²SCAN": 2.69, "PBEsol": 2.63, "RPBE": 2.43}}, "lowest_route_along_[-110]": {"hops_in_a_repeat": 19, "repeat_A": {"[110]": 5.06, "[-110]": 7.59}, "highest_hop": 2, "migration_barrier_eV": {"r²SCAN": 2.69, "PBEsol": 2.63, "RPBE": 2.43}}}], "result": {"in the perfect crystal": {"carried_in_r²SCAN_by": "Ta in place of Cu, with one Cu vacancy", "activation_energy_eV": {"r²SCAN": 1.89, "PBEsol": 1.97, "RPBE": 1.76}}, "along [110]": {"carried_in_r²SCAN_by": "Ta in place of Cu, with one Cu vacancy", "activation_energy_eV": {"r²SCAN": 1.55, "PBEsol": 1.49, "RPBE": 1.49}}, "along [-110]": {"carried_in_r²SCAN_by": "Ta in place of Cu, with one Cu vacancy", "activation_energy_eV": {"r²SCAN": 1.55, "PBEsol": 1.49, "RPBE": 1.49}}, "segregation_energy_eV_negative_if_bound": {"r²SCAN": -1.45, "PBEsol": -1.38, "RPBE": -1.42}, "easiest_top_over_the_lowest_state_in_the_perfect_crystal_eV": {"r²SCAN": 0.1, "PBEsol": 0.11, "RPBE": 0.07}, "easiest_direction_less_the_perfect_crystal_eV": {"r²SCAN": -0.34, "PBEsol": -0.48, "RPBE": -0.27}, "agreement": "The methods agree on the sign. In r²SCAN, PBEsol and RPBE the activation energy is lower along the interface. They span 0.21 eV, or 44% of the largest.", "with_the_segregation_energy_counted": {"about": "That difference plus the segregation energy is the change in the activation energy of the flux of Ta, while it's dilute and in equilibrium with the perfect crystal. A strongly bound one soon fills its sites, and then gains less.", "easiest_direction_less_the_perfect_crystal_eV": {"r²SCAN": -1.79, "PBEsol": -1.86, "RPBE": -1.69}, "agreement": "The methods agree on the sign. In r²SCAN, PBEsol and RPBE that flux has a lower activation energy along the interface. They span 0.17 eV, or 9% of the largest."}, "log10_rates": {"about": "The common logarithm of (kT/h) exp(−E/kT), per second, with that activation energy as E. The prefactor is assumed, and entropies and correlation are left out, so it may be off by a few powers of ten.", "at_100_C": {"easiest direction": {"r²SCAN": -8.0, "PBEsol": -7.2, "RPBE": -7.2, "spread": 0.8}, "perfect crystal": {"r²SCAN": -12.6, "PBEsol": -13.7, "RPBE": -10.9, "spread": 2.8}}, "at_400_C": {"easiest direction": {"r²SCAN": 1.5, "PBEsol": 2.0, "RPBE": 2.0, "spread": 0.5}, "perfect crystal": {"r²SCAN": -1.0, "PBEsol": -1.6, "RPBE": -0.0, "spread": 1.6}}}}, "structures": {"of": "Ta in place of Cu, with one Cu vacancy, at the interface, relaxed in r²SCAN", "cell_A": [[-7.5849, 5.0566, 0.0], [-5.0566, -7.5849, 0.0], [3.7924, -2.5283, 23.6599]], "interface_at_z_A": 11.83, "symbols": "Ti N Ti N Ti N Ti N Ti N Ti N Ti N Ti N Ti N Cu Cu Cu Cu Cu Cu Cu Cu Cu Cu Cu Cu Cu Ti N Ti N Ti N Ti N Ti N Ti N Ti N Ti N Ti N Ti N Ti N Ti N Ti N Ti N Ti N Ti N Ti N Ti N Ti N Ti N Ti N Ti N Ti N Ti N Ti N Ti N Ti N Cu Cu Cu Cu Cu Cu Cu Cu Cu Cu Cu Cu Cu Cu Cu Cu Cu Cu Cu Cu Cu Cu Cu Cu Cu Cu Cu Cu Cu Cu Cu Cu Cu Cu Cu Cu Cu Cu Cu Cu Cu Cu Cu Cu Cu Cu Cu Cu Cu Cu Cu Cu Cu Cu Cu Cu Cu Cu Cu Cu Cu Cu Cu Cu Cu Cu Cu Cu Cu Cu Cu Cu Cu Cu Cu Cu Cu Cu Cu Cu Cu Cu Cu Cu Cu Cu Cu Cu Cu Cu Ta", "lowest_form_A": [[10.54, 2.14, 19.23], [12.64, 2.53, 19.19], [7.21, -2.96, 19.23], [9.26, -2.53, 19.24], [8.89, -0.43, 19.23], [10.96, -0.0, 19.24], [13.02, 0.43, 19.23], [10.11, -6.74, 19.23], [9.68, -4.68, 19.23], [11.78, -4.2, 19.31], [11.34, -2.1, 19.23], [13.5, -1.66, 19.32], [8.01, 3.84, 19.24], [10.11, 4.21, 19.23], [4.63, -1.31, 19.24], [6.72, -0.87, 19.32], [6.32, 1.26, 19.27], [8.45, 1.66, 19.31], [6.32, 1.26, 21.86], [13.81, -1.35, 21.41], [8.88, -1.25, 21.75], [8.76, 1.35, 21.41], [8.83, 3.83, 21.75], [11.39, -6.36, 21.75], [11.34, -1.28, 21.75], [11.37, 1.24, 21.68], [6.3, -3.79, 21.67], [6.41, -1.18, 21.41], [13.93, 1.26, 21.67], [8.85, -3.77, 21.68], [11.46, -3.88, 21.41], [4.26, 0.85, 12.98], [6.3, 1.28, 13.03], [5.9, 3.37, 13.0], [8.02, 3.77, 13.02], [2.5, -1.64, 13.0], [4.62, -1.28, 12.98], [6.68, -0.83, 12.98], [8.85, -0.4, 12.86], [8.32, 1.71, 13.01], [10.58, 2.13, 13.0], [10.14, 4.19, 13.04], [7.14, -2.96, 12.96], [9.27, -2.62, 12.92], [11.4, -2.12, 12.98], [11.05, 0.03, 12.97], [13.08, 0.41, 12.95], [12.65, 2.52, 12.99], [9.68, -4.65, 12.97], [6.31, 1.26, 15.12], [8.42, 1.68, 15.06], [8.01, 3.79, 15.08], [10.11, 4.21, 15.06], [4.63, -1.27, 15.07], [6.74, -0.84, 15.05], [8.85, -0.43, 14.95], [10.95, -0.0, 15.02], [10.52, 2.09, 15.07], [12.65, 2.53, 15.02], [7.18, -2.94, 15.06], [9.27, -2.52, 15.0], [11.36, -2.11, 15.06], [5.9, 3.37, 15.06], [13.06, 0.42, 15.08], [2.52, -1.68, 15.03], [9.7, -4.63, 15.08], [4.21, 0.84, 15.05], [8.42, 1.68, 17.19], [10.53, 2.11, 17.18], [10.12, 4.21, 17.16], [7.17, -2.95, 17.18], [6.74, -0.84, 17.18], [8.85, -0.42, 17.17], [10.95, 0.0, 17.15], [13.06, 0.42, 17.19], [12.64, 2.53, 17.15], [9.69, -4.63, 17.19], [9.27, -2.53, 17.16], [11.38, -2.11, 17.18], [13.48, -1.69, 17.18], [8.0, 3.79, 17.2], [10.1, -6.74, 17.15], [4.64, -1.26, 17.2], [11.81, -4.21, 17.19], [6.32, 1.26, 17.23], [7.58, 2.55, 23.44], [15.14, -0.02, 23.44], [10.09, 0.03, 23.44], [10.1, 2.5, 23.4], [5.09, -2.51, 23.44], [12.64, -5.08, 23.44], [12.66, -0.01, 23.4], [12.64, 2.53, 23.42], [7.56, -2.51, 23.4], [7.61, 0.0, 23.44], [10.13, -5.03, 23.4], [10.13, -2.56, 23.44], [12.62, -2.53, 23.44], [5.07, 6.32, 1.56], [7.58, -3.8, 1.56], [7.59, 3.79, 1.55], [2.53, -1.27, 1.55], [2.54, 1.27, 1.58], [10.12, -1.26, 1.57], [10.12, 3.8, 1.55], [5.05, -1.26, 1.55], [5.06, 1.25, 1.56], [5.05, 3.8, 1.57], [7.59, -1.28, 1.57], [7.58, 1.27, 1.56], [10.1, 1.26, 1.57], [6.33, 5.05, 3.35], [1.27, 0.0, 3.36], [8.85, 2.53, 3.35], [8.85, 5.05, 3.34], [3.79, -0.01, 3.36], [3.8, 2.53, 3.37], [11.37, 2.52, 3.36], [6.32, -2.53, 3.35], [6.33, -0.0, 3.35], [6.32, 2.53, 3.36], [8.85, -2.53, 3.36], [8.85, 0.0, 3.36], [11.38, 0.01, 3.36], [2.53, -1.29, 5.14], [2.53, 1.26, 5.15], [10.1, 3.79, 5.14], [5.07, -1.29, 5.14], [5.08, 1.25, 5.14], [5.07, 3.81, 5.14], [7.57, -3.79, 5.14], [7.58, -1.26, 5.16], [7.6, 1.27, 5.15], [7.6, 3.79, 5.14], [10.12, -1.24, 5.15], [10.11, 1.28, 5.16], [12.64, 1.27, 5.14], [3.8, -0.06, 6.89], [3.82, 2.55, 6.88], [6.28, -2.56, 6.97], [6.35, -0.01, 6.94], [6.35, 2.53, 6.92], [6.36, 5.05, 6.96], [8.81, -2.52, 6.91], [8.86, 0.02, 6.97], [8.86, 2.56, 6.98], [8.85, 5.03, 7.0], [11.41, 0.05, 6.95], [11.35, 2.56, 6.96], [8.83, -5.09, 6.89], [5.06, 1.31, 8.64], [5.07, 3.79, 8.76], [7.58, -1.34, 8.76], [7.62, 1.24, 8.78], [7.57, 3.76, 8.76], [2.61, -1.34, 8.95], [10.17, -1.25, 8.65], [10.08, 1.39, 8.75], [10.07, 3.91, 9.14], [5.05, -1.23, 8.69], [12.71, 1.31, 8.7], [7.52, -3.83, 8.75], [10.11, -3.85, 8.49], [6.28, 2.42, 10.48], [13.8, -0.02, 10.63], [4.52, -1.72, 11.0], [3.71, 0.46, 10.4], [11.4, 0.17, 10.31], [10.36, 2.25, 11.04], [6.82, -2.81, 10.93], [6.26, -0.05, 10.42], [8.8, -5.06, 10.51], [9.14, -2.68, 10.27], [11.43, -2.15, 10.96], [8.3, 3.74, 11.05], [8.88, -0.2, 10.83]], "top_of_the_easiest_route_A": [[10.54, 2.14, 19.23], [12.64, 2.53, 19.19], [7.21, -2.96, 19.23], [9.26, -2.53, 19.24], [8.89, -0.43, 19.23], [10.96, -0.0, 19.24], [13.02, 0.43, 19.23], [10.11, -6.74, 19.23], [9.68, -4.68, 19.23], [11.78, -4.2, 19.31], [11.34, -2.1, 19.23], [13.5, -1.66, 19.32], [8.01, 3.84, 19.24], [10.11, 4.21, 19.23], [4.63, -1.31, 19.24], [6.72, -0.87, 19.32], [6.32, 1.26, 19.27], [8.45, 1.66, 19.31], [6.32, 1.26, 21.86], [13.81, -1.35, 21.41], [8.88, -1.25, 21.75], [8.76, 1.35, 21.41], [8.83, 3.83, 21.75], [11.39, -6.36, 21.75], [11.34, -1.28, 21.75], [11.37, 1.24, 21.68], [6.3, -3.79, 21.67], [6.41, -1.18, 21.41], [13.93, 1.26, 21.67], [8.85, -3.77, 21.68], [11.46, -3.88, 21.41], [4.27, 0.91, 12.99], [6.31, 1.32, 12.96], [5.87, 3.43, 13.02], [7.98, 3.8, 13.05], [2.4, -1.68, 13.01], [4.57, -1.27, 12.89], [6.79, -0.82, 12.92], [8.84, -0.37, 12.91], [8.37, 1.72, 13.01], [10.53, 2.14, 12.98], [10.04, 4.15, 13.01], [7.16, -2.93, 12.96], [9.28, -2.49, 12.97], [11.37, -2.08, 12.94], [10.96, 0.04, 12.98], [13.04, 0.45, 13.0], [12.63, 2.62, 13.02], [9.65, -4.58, 13.02], [6.31, 1.27, 15.09], [8.41, 1.7, 15.05], [7.98, 3.82, 15.1], [10.09, 4.24, 15.05], [4.62, -1.25, 14.96], [6.72, -0.82, 15.02], [8.84, -0.4, 15.07], [10.94, 0.02, 15.02], [10.51, 2.12, 15.07], [12.62, 2.56, 15.04], [7.15, -2.9, 15.06], [9.26, -2.5, 15.02], [11.36, -2.08, 15.07], [5.88, 3.39, 15.07], [13.04, 0.46, 15.09], [2.52, -1.66, 15.06], [9.7, -4.61, 15.06], [4.21, 0.86, 15.04], [8.41, 1.69, 17.18], [10.52, 2.12, 17.19], [10.11, 4.23, 17.16], [7.16, -2.94, 17.18], [6.74, -0.83, 17.18], [8.84, -0.41, 17.19], [10.94, 0.01, 17.15], [13.05, 0.43, 17.2], [12.64, 2.54, 17.16], [9.69, -4.62, 17.18], [9.26, -2.52, 17.15], [11.37, -2.1, 17.19], [13.48, -1.68, 17.18], [8.0, 3.8, 17.21], [10.11, -6.73, 17.16], [4.63, -1.25, 17.18], [11.8, -4.21, 17.18], [6.31, 1.27, 17.22], [7.59, 2.53, 23.44], [15.14, -0.04, 23.44], [10.1, 0.01, 23.44], [10.11, 2.48, 23.4], [5.1, -2.53, 23.44], [12.66, -5.11, 23.43], [12.67, -0.03, 23.4], [12.65, 2.51, 23.43], [7.57, -2.54, 23.4], [7.62, -0.02, 23.43], [10.14, -5.05, 23.4], [10.14, -2.58, 23.44], [12.62, -2.55, 23.43], [5.09, 6.28, 1.56], [7.59, -3.84, 1.55], [7.61, 3.75, 1.55], [2.54, -1.31, 1.55], [2.56, 1.23, 1.56], [10.13, -1.31, 1.56], [10.14, 3.76, 1.55], [5.07, -1.3, 1.55], [5.08, 1.21, 1.56], [5.07, 3.76, 1.57], [7.61, -1.32, 1.56], [7.6, 1.24, 1.56], [10.12, 1.22, 1.57], [6.35, 5.0, 3.35], [1.3, -0.06, 3.34], [8.88, 2.48, 3.35], [8.88, 5.0, 3.35], [3.82, -0.07, 3.35], [3.83, 2.47, 3.35], [11.4, 2.46, 3.34], [6.35, -2.58, 3.35], [6.36, -0.06, 3.36], [6.35, 2.47, 3.35], [8.87, -2.6, 3.36], [8.87, -0.06, 3.36], [11.41, -0.06, 3.36], [2.56, -1.33, 5.14], [2.58, 1.19, 5.14], [10.16, 3.72, 5.13], [5.1, -1.33, 5.16], [5.09, 1.19, 5.14], [5.1, 3.7, 5.13], [7.63, -3.89, 5.12], [7.63, -1.35, 5.17], [7.63, 1.2, 5.14], [7.62, 3.71, 5.14], [10.15, -1.36, 5.13], [10.14, 1.19, 5.13], [12.67, 1.19, 5.14], [3.8, -0.06, 6.95], [3.89, 2.43, 6.98], [6.4, -2.7, 6.92], [6.38, -0.05, 6.92], [6.37, 2.42, 6.95], [6.36, 4.95, 6.9], [8.94, -2.67, 6.93], [8.9, -0.07, 6.95], [8.92, 2.44, 6.93], [8.91, 4.98, 6.89], [11.39, -0.12, 6.88], [11.39, 2.44, 6.96], [8.87, -5.14, 6.95], [5.02, 1.05, 8.94], [5.24, 3.54, 8.89], [7.69, -1.45, 8.58], [7.59, 1.17, 8.79], [7.71, 3.75, 8.55], [2.51, -1.31, 8.87], [10.23, -1.32, 8.7], [10.09, 1.24, 8.79], [10.22, 3.8, 8.96], [5.13, -1.38, 8.51], [12.62, 1.05, 8.54], [7.65, -4.09, 8.94], [10.18, -3.86, 8.76], [6.3, 1.88, 10.9], [14.46, -0.57, 10.61], [8.96, 0.04, 10.79], [8.61, 2.68, 10.46], [2.46, 0.46, 11.06], [11.48, -0.09, 10.34], [10.9, 2.21, 10.95], [6.62, -2.92, 10.91], [6.52, -0.47, 10.32], [8.23, -6.06, 10.71], [8.94, -2.47, 10.34], [11.4, -2.47, 10.82], [4.27, -1.51, 10.89]]}, "notes_on_the_results": {"doubts": ["For Ta in place of Cu, with one Cu vacancy, at the interface: its highest hop along [110] moves 4 atoms at once, by 7.6 Å in all, in a cell only 9.1 Å wide, so its barrier may depend on that width.", "For Ta in place of Cu, with one Cu vacancy, at the interface: its highest hop along [-110] moves 4 atoms at once, by 7.6 Å in all, in a cell only 9.1 Å wide, so its barrier may depend on that width.", "For Ta as an interstitial, or on a site beside an interstitial Cu atom, at the interface: its highest hop along [110] moves 6 atoms at once, by 10.2 Å in all, in a cell only 9.1 Å wide, so its barrier may depend on that width.", "For Ta as an interstitial, or on a site beside an interstitial Cu atom, at the interface: its highest hop along [-110] moves 6 atoms at once, by 10.2 Å in all, in a cell only 9.1 Å wide, so its barrier may depend on that width."]}, "run_times": ["search for forms and paths on the learned potential PET-MAD, 26 runs (107 to 178 atoms): 1 to 4,444 s each on 8 vCPUs (AMD EPYC, AMD EPYC 9755, Intel Xeon).", "search for forms and paths on the learned potential PET-MAD, 2 runs (176 to 178 atoms): 6,283 to 18,942 s each on 16 vCPUs (AMD EPYC 9755).", "force constants on the learned potential PET-MAD, from which DFT's optimiser starts, 36 runs (176 to 178 atoms): 75 to 374 s each on 8 vCPUs (AMD EPYC 9755).", "r²SCAN relaxations of forms, paths and saddles in the DFT code, 38 runs (176 to 178 atoms): 17 to 391 s each on one H100.", "r²SCAN single point, with a search for lower electronic states, in the DFT code, 20 runs (108 to 178 atoms): 28 to 71 s each on one H100.", "PBEsol stresses of the perfect crystal, for its lattice, in the DFT code (1 atoms): 4 s on 16 vCPUs (AMD EPYC).", "PBEsol single point, with a search for lower electronic states, in the DFT code, 12 runs (108 to 178 atoms): 23 to 46 s each on one H100.", "RPBE stresses of the perfect crystal, for its lattice, in the DFT code (1 atoms): 5 s on 16 vCPUs (AMD EPYC).", "RPBE single point, with a search for lower electronic states, in the DFT code, 12 runs (108 to 178 atoms): 26 to 54 s each on one H100.", "r²SCAN single point, with a search for lower electronic states, in the DFT code (177 atoms): 82 s on one H200.", "PBEsol single point, with a search for lower electronic states, in the DFT code (177 atoms): 43 s on one H200.", "RPBE single point, with a search for lower electronic states, in the DFT code (177 atoms): 40 s on one H200.", "r²SCAN relaxations of forms, paths and saddles in the DFT code, 8 runs (107 to 108 atoms): 246 to 1,042 s each on 16 vCPUs (AMD EPYC, AMD EPYC 9755, Intel Xeon 6975P-C, Intel Xeon Platinum 8488C).", "r²SCAN single point, with a search for lower electronic states, in the DFT code, 5 runs (107 atoms): 434 to 707 s each on 16 vCPUs (AMD EPYC, Intel Xeon, Intel Xeon 6975P-C).", "PBEsol single point, with a search for lower electronic states, in the DFT code, 3 runs (107 atoms): 462 to 711 s each on 16 vCPUs (AMD EPYC 9755, Intel Xeon 6975P-C, Intel Xeon Platinum 8488C).", "RPBE single point, with a search for lower electronic states, in the DFT code, 3 runs (107 atoms): 491 to 637 s each on 16 vCPUs (AMD EPYC 9755, Intel Xeon 6975P-C)."]}